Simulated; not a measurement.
{"formula": "Mg2PN3", "space_group": "Cmc2_1", "property": "point defect", "of": {"defect": "interstitial N"}, "method": {"name": "r²SCAN supercell at one k-point, searched from several starting structures in PBEsol, corrected for its size, and set against HSE06's band edges", "program": "VASP 6.6.1, with our DFT code for the band edges and the permittivity, and pydefect 0.10.1 for the correction", "known_error": "This sort of defect wasn't checked systematically, but donors' levels deeper than 0.1 eV were 0.4 eV from measured ones on average, and anion vacancies' 0.6 eV; formation energies were 0.5 eV off for Schottky and Frenkel pairs, nearly all in halides, and a like calculation of neutral oxygen vacancies was 0.8 eV off."}, "notes": ["Charges from +3 to −3 were calculated, in a supercell of 72 atoms whose images lie 9.7 Å apart. There, at one mean-value k-point, away from Γ, VASP relaxed 23 defect structures with PBEsol, and then, with r²SCAN, the best at each charge that the defect held. A relaxation stops, often at its first step in the second functional, once it is predicted to gain under 4 meV more in the first or 8 meV in the second, and that gain is counted. One that runs out of steps may have up to 50 meV left. The size correction (after Kumagai and Oba) uses a static permittivity of 7.4 to 12.8 by axis.", "N₂ is taken as no richer than at 1000 K and 1 bar, and all else is at 0 K.", "The remaining notes are on the crystal's structure and ground state.", "The gap in r²SCAN is typically 20 to 30% too narrow, by our tests."], "caution": "Some of these results are doubtful; see the notes after them.", "structure": {"cell": {"a": 9.723, "b": 5.653, "c": 4.708}, "sites": [["Mg", "8b", 0.1633, 0.1662, 0], ["P", "4a", 0, 0.338, 0.478], ["N", "4a", 0, 0.3901, 0.1236], ["N", "8b", 0.1405, 0.1968, 0.5498]], "relaxed_in": "r²SCAN", "starting_structure": "a calculated one from the Materials Project"}, "values": {"host_band_gap_eV": 5.06, "stable_charges": null, "transition_levels": [{"charges": "+2/+1", "above_valence_band_eV": null, "below_conduction_band_eV": null}, {"charges": "+1/0", "above_valence_band_eV": null, "below_conduction_band_eV": null}, {"charges": "0/-1", "above_valence_band_eV": 2.12, "below_conduction_band_eV": 2.94}, {"charges": "-1/-3", "above_valence_band_eV": 4.42, "below_conduction_band_eV": 0.64}], "formation_energy_with_fermi_level_at_valence_band_top_eV": {"+3": 4.97, "+2": 4.44, "+1": null, "0": 4.94, "-1": 7.06, "-2": 12.11, "-3": 15.91}, "formation_energy_with_fermi_level_in_mid_gap_eV": 4.53, "growth_for_these_energies": {"favours_the_defect": "most", "chemical_potentials_from_elements_at_0_K_eV": {"N": -1.03}, "in_equilibrium_with": ["N₂ gas at 1000 K and 1 bar"]}, "opposite_growth": {"chemical_potentials_from_elements_at_0_K_eV": {"N": -1.46}, "in_equilibrium_with": ["solid Mg₃P₂ from the Materials Project", "solid Mg₃PN (structure by analogy)"], "adds_to_formation_energy_eV": 0.43}, "unpaired_electrons": {"+2": 1, "+1": 0, "0": 1, "-1": 0, "-3": 0}, "capture_of_a_carrier": {"charge_before": 0, "captures": "electron", "zero_phonon_line_eV": 2.95, "relaxation_energy_eV": 1.58, "mean_phonon_energy_meV": null, "huang_rhys_factor": null, "classical_barrier_to_nonradiative_capture_eV": null, "emission_peak_if_radiative_eV": 1.37, "emission_width_at_300_K_eV": 0.86}}, "ground_state": {"method": "r²SCAN", "program": "our DFT code", "energy_above_hull_meV_per_atom": 0, "magnetic_order": "none"}, "notes_on_the_results": {"notes": ["Aligned by the mean electrostatic potential, HSE06's valence-band top lies 0.64 eV below r²SCAN's, and its conduction-band bottom 0.12 eV above r²SCAN's, whose gap is 4.30 eV with the supercell's settings. Unless it is said below, a deep level stays put while those edges move, so its depth changes by that edge's shift.", "The level (−1/−3) takes more than one electron at once (negative U), and there the charge −2 lies 0.63 eV higher.", "At a charge of −3, it has 1 P at 1.65 Å and 4 Mg at 2.00 to 2.08 Å. At a charge of −1, it has 1 N at 1.46 Å and 1 P at 1.60 Å. At a charge of 0, with one unpaired electron and 82% of the atoms' spin on two N, it has 1 N at 1.36 Å. At a charge of +2, with one unpaired electron and 58% of the atoms' spin on one N, it has 2 N at 1.46 Å.", "From its element at 0 K, whatever else that would form, it costs 1.03 eV less.", "At a charge of 0 the defect can capture an electron from the conduction-band bottom, which frees 2.95 eV. The atoms then rearrange, by 18.3 amu^½ Å in mass-weighted distance, and give 1.58 eV to phonons, so the emission peaks at 1.37 eV. Of that relaxation, 0.34 eV is the correction for the cell's size, mostly for the ions' polarisation beyond it. The motion and its forces are only those within the cell. An atom moves by 1.5 Å or more, so that distance is too long if a like site lies nearer. By the forces that set off that motion, the phonons' mean energy is 75 meV, and so the Huang–Rhys factor is 21. That makes the band 0.81 eV wide at half its height in the cold, and 0.86 eV at 300 K. The two states' parabolas cross 0.30 eV up, which is the classical barrier to capture without light. Any error in HSE06's gap passes into these energies. One pair of parabolas doesn't describe so long a move, so the phonons' energy, the Huang–Rhys factor and the barrier can't be trusted. In our tests in GaN, this method's emission peaks were 0.15 to 0.9 eV too low.", "The closed shell at a charge of +1 came out unstable beside a stable open one, from whose structure it wasn't started. So a lower form or spin of it may have been missed, and its energy and levels aren't settled.", "These numbers aren't settled, and are only for information. The charges that came out stable are +2, 0, −1 and −3. With the Fermi level at the valence-band top, the formation energy came out at 4.94 eV at a charge of +1. Counted from the valence-band top, the runs put the level (+2/0) at 0.25 eV.", "At a charge of +3, where it isn't stable, the last carriers may be the band's own, which only so small a cell holds near the defect. The size correction reaches 2.4 eV, so the energy at a charge of +3 and −3 is less sure. Its structure at a charge of +1 isn't described here, and may differ by bonds that are broken or made. Each charge's spin was chosen in PBEsol, at a k-point that splits degenerate levels, so a higher one may be the true one. Only its likeliest places were calculated, so a lower one may have been missed. Only the nearest neighbours are listed, so longer bonds may be left out. HSE06 often makes so wide a gap too narrow, by a few tenths of an eV or, in the widest, by over 2 eV, so levels may lie further from one edge or both than is given, and one just inside the true gap may be missed. The edges' error also passes into the formation energies of charged states, and of those with a shallow or localised carrier."]}, "run_times": {"this_property": ["Our DFT code, r²SCAN single point (12 atoms, 72 k-points): 4 s on 4 vCPUs (AMD EPYC).", "Our DFT code, HSE06 single point with band energies (12 atoms, 48 k-points, bands at 5 k-points): 20 s on 16 vCPUs (AMD EPYC).", "Our DFT code, r²SCAN single point with band energies (12 atoms, 126 k-points, bands at 4 k-points): 8 s on 4 vCPUs (AMD EPYC).", "Our DFT code, r²SCAN DFPT Γ-point phonons, permittivity and Born charges with their ground state (12 atoms, 72 k-points, further k-points of its own for the field's response): 19 s on 16 vCPUs (Intel Xeon).", "pydefect, finite-size charge corrections, 29 runs: 2 to 3 s each on 4 vCPUs (AMD EPYC), summing to 59 s.", "Its runs, timed or not, include those on the perfect crystal, and any on an element, but not those behind its hull of competing phases."]}}